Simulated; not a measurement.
{"material": "amorphous Ge₄₉Ga₁₉Se₃₂", "family": "infrared chalcogenide glasses", "design": {"base": "Ge", "second": "Ga", "second_percent": 19, "third": "Se", "third_percent": 32, "fourth": null, "fourth_percent": 0}, "nominal_atomic_percent": {"Ga": 19.0, "Ge": 49.0, "Se": 32.0}, "method": "One cell of this glass, which learned potentials quenched from the melt and DFT then relaxed. One cell's values scatter about the glass's. The melts were cooled under a load, which was chosen to bring six trial glasses near their measured densities. So fast a quench leaves more disorder than a real glass has, and the composition may really crystallise or unmix. The cells were relaxed in r²SCAN+rVV10 at one k-point, without spin, first by VASP and then more tightly by our DFT code, which moved this cell's atoms by up to 1.34 Å. The density, the neighbours, the spectrum and HSE06's levels are our DFT code's, of the cells as it left them. The moduli, the formation energy and any dielectric constant are VASP's, of the cells as VASP had left them. A cell counts as relaxed if no force is over 0.15 eV/Å. A learned potential proposes how the ions follow a strain or a field, and directions in which it slides are pinned. That can leave one cell's modulus a fifth too high. The moduli are Voigt's averages, an upper bound. Neighbours are counted within 0.4 Å of the sum of their covalent radii but not across four-membered rings, and their means are over the atoms. The mean bond length averages each kind of bond's median. The formation energy is from the elements' crystals and molecules, whose runs had their own cutoff and k-meshes, with no correction. The electrons' responses are plain r²SCAN's. The spectrum is our DFT code's, of independent electrons on a 2×2×2 mesh, with the empty bands raised by HSE06's shift. Tauc's line is fitted where α is 100,000 to 400,000 per cm. The index is at 1550 nm, from that spectrum alone. The index leaves out the defects' absorption, below the Tauc gap or under 0.25 eV in r²SCAN. From that cut up to the foot of the range of Tauc's fit, or to 0.2 eV above the cut if that is higher, ε₂ is capped by a curve of Tauc's form, (1 − cut/E)², which is scaled to meet the spectrum there, so that ε₂ falls to zero with no step. That shape is a choice. The cut, and the share of ε₂ that the cap keeps, are the whole glass's. A nearly gapless cell's index can be a fifth from the others'. In plain r²SCAN this cell's gap is 0.63 eV at Γ, but 0.31 eV on the spectrum's mesh, so a gap at Γ overstates its band gap.", "check_against_measurements": {"summary": "Against measurements on chalcogenide films and glasses, this method's mean error, and its root-mean-square error in a change, were: density 3% low and 4% (32 cases, and 1 with no value); Young's modulus 14% low and 20% (32 cases); index 7% high and 11% (18 cases); dielectric constant κ 4% high and 24% (8 cases, and 2 with no value); Tauc gap 22% low and 29% (27 cases). Over amorphous materials of all sorts, they were 1% high and 2% for 50 bond lengths, and 1% high and 13% for 53 coordination numbers. Between like materials the Tauc gap did no better than predicting no change. There were too few cases to judge dielectric constant κ. No formation energy or thermal conductivity was compared. The check didn't have the cap on the spectrum, or our DFT code's relaxation, spectra and levels, so the errors with those are untested.", "properties": {"density": {"bar": "met", "least_change_taken_as_resolved": "10%"}, "Young's modulus": {"bar": "missed, with an error in a change of 20%, against a bar of 13% and 44% for predicting no change", "least_change_taken_as_resolved": "22%"}, "refractive index": {"bar": "missed, with an error in a change of 11%, against a bar of 3.5% and 22% for predicting no change", "least_change_taken_as_resolved": "13%"}, "mean bond length": {"bar": "missed, with an error in a change of 2.7% among films, against a bar of 2% and 22% for predicting no change", "least_change_taken_as_resolved": "4%"}, "mean coordination number": {"bar": "missed, with an error in a change of 13% (15% among films), against a bar of 10% and 69% for predicting no change", "least_change_taken_as_resolved": "17%"}}, "failed": {"Tauc gap, between like materials": "an error in a change of 29%, against a bar of 9% and 24% for predicting no change"}}, "atoms_in_the_cell": {"Ga": 18, "Ge": 47, "Se": 31}, "density_g_per_cm3": 5.004, "youngs_modulus_gpa": null, "mean_coordination": 3.583, "mean_bond_length_angstrom": 2.466, "formation_energy_ev_per_atom": -0.155, "refractive_index": 3.738, "tauc_gap_ev": 0.858, "bulk_modulus_gpa": null, "shear_modulus_gpa": null, "hse06_gap_between_levels_at_gamma_ev": 0.908, "failures": ["It gave no response to a field. As VASP had left it, its gap in r²SCAN is under 0.25 eV, which is too narrow for a finite field."], "structure_from_the_learned_potential": {"cubic_cell_side_angstrom": 13.367, "positions_angstrom": {"Ga": [[6.837, 13.106, 0.335], [8.38, 3.726, 10.53], [4.755, 10.3, 4.523], [8.313, 9.63, 6.067], [9.471, 2.901, 5.102], [4.739, 11.921, 10.049], [8.949, 5.676, 6.999], [5.897, 5.186, 1.632], [7.756, 10.101, 2.185], [10.569, 10.81, 9.978], [12.928, 2.977, 6.251], [4.155, 10.575, 0.406], [8.506, 7.09, 12.623], [4.936, 7.196, 6.968], [8.751, 3.545, 12.994], [7.278, 13.057, 4.628], [5.029, 5.94, 10.996], [11.246, 9.313, 3.93]], "Ge": [[12.251, 4.373, 9.615], [13.323, 5.46, 3.634], [2.414, 6.028, 0.831], [3.96, 3.095, 6.287], [11.085, 4.159, 0.096], [11.045, 8.555, 9.069], [1.186, 7.966, 13.354], [1.343, 0.483, 3.313], [10.96, 9.972, 0.347], [2.839, 3.794, 8.567], [2.074, 12.568, 7.12], [0.993, 7.554, 10.868], [11.44, 12.478, 6.161], [8.584, 9.429, 0.039], [12.17, 3.626, 2.269], [10.844, 6.408, 12.525], [9.972, 4.123, 8.667], [13.012, 9.035, 7.767], [13.097, 1.267, 12.601], [2.802, 7.08, 5.62], [0.635, 0.439, 8.868], [12.447, 10.269, 5.798], [4.198, 0.552, 6.838], [5.175, 2.188, 11.633], [3.839, 0.135, 11.714], [0.567, 2.915, 8.42], [11.718, 11.437, 11.977], [3.679, 3.935, 10.874], [6.21, 13.156, 8.367], [1.038, 9.788, 9.73], [1.726, 10.285, 0.447], [0.752, 11.25, 11.738], [7.497, 11.21, 12.166], [1.412, 0.135, 11.24], [6.087, 4.146, 5.052], [12.054, 6.727, 10.431], [2.699, 5.625, 3.559], [2.096, 6.154, 9.084], [12.183, 7.865, 0.504], [6.839, 2.143, 0.131], [12.806, 3.547, 11.864], [1.795, 4.273, 12.487], [0.854, 6.993, 7.094], [12.642, 1.007, 4.716], [0.414, 1.875, 1.514], [0.67, 11.59, 2.423], [1.168, 11.149, 4.938]], "Se": [[7.439, 1.778, 5.696], [9.044, 8.042, 7.763], [3.01, 10.737, 8.572], [4.118, 7.555, 9.292], [10.944, 0.259, 12.502], [2.276, 3.384, 4.528], [8.188, 5.543, 1.108], [8.852, 11.963, 6.296], [11.529, 11.214, 2.387], [11.686, 12.794, 8.608], [2.602, 9.195, 4.416], [5.901, 9.503, 6.514], [5.383, 10.035, 11.665], [7.402, 6.226, 10.609], [4.664, 6.663, 0.048], [10.591, 2.348, 7.169], [8.281, 11.535, 9.929], [9.123, 5.185, 4.656], [5.414, 9.507, 2.318], [6.463, 5.359, 7.3], [5.209, 6.235, 3.671], [12.514, 5.514, 5.984], [8.136, 12.513, 2.419], [11.697, 7.21, 2.774], [4.341, 12.955, 0.702], [10.751, 1.834, 3.292], [8.818, 8.725, 3.922], [4.833, 12.745, 4.611], [5.666, 2.866, 2.071], [2.51, 2.681, 0.762], [6.485, 2.095, 9.61]]}}, "structure_relaxed_by_dft": {"cubic_cell_side_angstrom": 13.317, "positions_angstrom": {"Ga": [[6.826, 13.015, 0.365], [8.329, 3.687, 10.448], [4.686, 10.14, 4.468], [8.19, 9.619, 6.065], [9.371, 2.869, 5.067], [4.616, 11.902, 9.975], [8.86, 5.697, 6.956], [5.904, 5.121, 1.594], [7.761, 10.108, 2.204], [10.522, 10.846, 9.875], [12.874, 2.951, 6.271], [4.154, 10.544, 0.367], [8.447, 7.056, 12.585], [4.914, 7.093, 6.941], [8.776, 3.51, 12.87], [7.2, 12.908, 4.743], [4.995, 5.915, 10.961], [11.143, 9.415, 3.94]], "Ge": [[12.155, 4.434, 9.608], [13.278, 5.491, 3.587], [2.431, 5.997, 0.791], [3.935, 3.074, 6.188], [11.068, 4.139, 0.101], [10.958, 8.588, 8.934], [1.176, 7.916, 13.296], [1.296, 0.344, 3.231], [10.917, 9.912, 0.32], [2.834, 3.828, 8.528], [1.767, 12.799, 7.22], [0.963, 7.549, 10.8], [12.589, 12.564, 6.453], [8.535, 9.385, 0.046], [12.061, 3.626, 2.33], [10.775, 6.393, 12.482], [9.9, 4.134, 8.589], [12.955, 9.002, 7.65], [12.984, 1.284, 12.68], [2.798, 6.893, 5.602], [0.679, 0.659, 9.157], [12.65, 10.275, 5.653], [4.049, 0.54, 6.8], [5.217, 2.193, 11.626], [3.853, 0.163, 11.732], [0.526, 3.02, 8.476], [11.641, 11.404, 11.917], [3.662, 3.89, 10.855], [6.126, 13.133, 8.289], [0.958, 9.771, 9.648], [1.717, 10.239, 0.374], [0.712, 11.226, 11.661], [7.488, 11.183, 12.094], [1.425, 0.204, 11.427], [6.039, 4.056, 4.997], [11.942, 6.785, 10.382], [2.735, 5.522, 3.49], [2.054, 6.146, 9.056], [12.132, 7.81, 0.534], [6.922, 2.09, 0.146], [12.777, 3.543, 11.83], [1.792, 4.222, 12.461], [0.846, 6.935, 7.048], [12.715, 1.043, 4.702], [0.366, 1.9, 1.594], [0.655, 11.393, 2.373], [1.508, 10.925, 4.702]], "Se": [[7.343, 1.764, 5.718], [8.874, 8.02, 7.794], [2.803, 10.789, 8.416], [4.08, 7.548, 9.258], [10.841, 0.27, 12.531], [2.348, 3.248, 4.346], [8.181, 5.475, 1.09], [8.791, 11.872, 6.244], [11.436, 11.215, 2.305], [11.741, 12.922, 8.709], [2.666, 8.807, 4.134], [5.774, 9.384, 6.493], [5.358, 10.02, 11.565], [7.354, 6.19, 10.558], [4.677, 6.666, 0.045], [10.533, 2.332, 7.118], [8.212, 11.536, 9.829], [9.079, 5.18, 4.623], [5.439, 9.477, 2.255], [6.398, 5.238, 7.29], [5.196, 6.197, 3.601], [12.479, 5.464, 5.939], [8.069, 12.499, 2.478], [11.606, 7.234, 2.816], [4.343, 12.907, 0.761], [10.657, 1.789, 3.306], [8.756, 8.679, 3.941], [4.747, 12.604, 4.621], [5.715, 2.808, 2.083], [2.489, 2.711, 0.883], [6.384, 2.144, 9.497]]}}, "structure_as_vasp_had_left_it": {"cubic_cell_side_angstrom": 13.341, "positions_angstrom": {"Ga": [[6.817, 13.049, 0.329], [8.34, 3.706, 10.472], [4.75, 10.294, 4.563], [8.282, 9.588, 6.093], [9.427, 2.914, 5.048], [4.773, 11.858, 10.021], [8.894, 5.69, 6.973], [5.925, 5.137, 1.624], [7.759, 10.077, 2.221], [10.55, 10.807, 9.938], [12.975, 2.985, 6.172], [4.178, 10.564, 0.42], [8.482, 7.031, 12.612], [4.934, 7.187, 6.991], [8.779, 3.515, 12.884], [7.222, 13.05, 4.623], [5.034, 5.901, 10.977], [11.257, 9.306, 3.932]], "Ge": [[12.219, 4.365, 9.56], [13.326, 5.477, 3.595], [2.473, 6.038, 0.791], [3.917, 3.082, 6.269], [11.096, 4.09, 0.045], [11.003, 8.56, 9.023], [1.188, 7.943, 13.289], [1.284, 0.415, 3.262], [10.949, 9.908, 0.307], [2.817, 3.781, 8.578], [2.043, 12.6, 7.157], [0.945, 7.55, 10.842], [11.313, 12.524, 6.15], [8.567, 9.362, 0.068], [12.1, 3.625, 2.266], [10.81, 6.361, 12.48], [9.927, 4.129, 8.617], [12.973, 9.035, 7.715], [13.13, 1.236, 12.574], [2.826, 7.048, 5.626], [0.552, 0.456, 8.84], [12.442, 10.357, 5.773], [4.189, 0.578, 6.907], [5.207, 2.182, 11.661], [3.899, 0.116, 11.684], [0.538, 2.913, 8.392], [11.703, 11.423, 11.943], [3.673, 3.894, 10.889], [6.285, 13.184, 8.369], [1.024, 9.749, 9.695], [1.756, 10.258, 0.399], [0.759, 11.227, 11.683], [7.509, 11.159, 12.16], [1.454, 0.13, 11.188], [6.006, 4.114, 5.047], [11.994, 6.715, 10.386], [2.726, 5.602, 3.519], [2.036, 6.139, 9.089], [12.173, 7.802, 0.492], [6.921, 2.104, 0.158], [12.838, 3.527, 11.803], [1.79, 4.288, 12.462], [0.86, 6.998, 7.082], [12.603, 0.985, 4.705], [0.41, 1.907, 1.522], [0.679, 11.497, 2.358], [1.215, 11.263, 4.913]], "Se": [[7.397, 1.8, 5.696], [8.944, 8.016, 7.823], [2.971, 10.723, 8.551], [4.092, 7.533, 9.333], [10.941, 0.282, 12.555], [2.274, 3.265, 4.453], [8.216, 5.468, 1.111], [8.731, 11.926, 6.325], [11.487, 11.178, 2.333], [11.587, 12.833, 8.6], [2.584, 9.223, 4.5], [5.878, 9.486, 6.552], [5.397, 9.986, 11.662], [7.393, 6.207, 10.566], [4.751, 6.663, 0.029], [10.587, 2.38, 7.096], [8.23, 11.453, 9.891], [9.085, 5.215, 4.623], [5.41, 9.499, 2.357], [6.418, 5.307, 7.311], [5.236, 6.226, 3.652], [12.499, 5.532, 5.946], [8.113, 12.492, 2.442], [11.608, 7.17, 2.767], [4.315, 12.945, 0.734], [10.697, 1.795, 3.251], [8.819, 8.694, 3.96], [4.79, 12.745, 4.63], [5.748, 2.811, 2.122], [2.524, 2.767, 0.872], [6.417, 2.212, 9.545]]}}, "notes_on_the_results": {"why_null": "Values of youngs_modulus_gpa, bulk_modulus_gpa and shear_modulus_gpa that aren't known to be sound are left out."}, "run_times": ["melt and quench on a learned NEP in LAMMPS, and an anneal on PET-MAD-S 1.6, 6 runs (96 to 104 atoms): 1,112 to 1,477 s each on 4 vCPUs (AMD EPYC).", "r²SCAN+rVV10 relaxation in our DFT code, 6 runs (96 to 104 atoms): 65 to 351 s each on 8 vCPUs (AMD EPYC).", "r²SCAN optical spectrum and HSE06 levels in our DFT code, 6 runs (96 to 104 atoms): 87 to 184 s each on 16 vCPUs (AMD EPYC, Intel Xeon)."]}